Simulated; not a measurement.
{"material": "amorphous SiO₂/largely crystalline HfO₂ with an oxide layer of 75% Y and 25% Gd", "family": "dipole layers between amorphous silica and largely crystalline hafnia", "design": {"dopant": "Y", "codopant": "Gd", "share": 25}, "added_cations_1e14_per_cm2": {"Gd": 1.81, "Y": 5.44}, "method": "Learned potentials made this structure. NEP89 quenched the two films, and PET-MAD relaxed them, and then, with every mass set to 25 u, melted the middle of the stack at 5000 K, held it at 3200 K for 4.5 ps, cooled it to 1400 K in 9 ps and then to 100 K, and relaxed it. r²SCAN in VASP at 420 eV (PAW, Γ point, dipole correction) then relaxed it for up to 12 steps, towards 0.12 eV/Å. Atoms tagged 0 stayed where the potentials put them, and those tagged 2 moved as one body. A threshold shift is the vacuum step of a blank, which is the same stack with a layer of HfO₂, less this stack's. The learned potential is poor for open 4f shells, so it melted Y in place of Gd, and only the DFT relaxation tells the two apart. There Gd is trivalent, with its 4f electrons held in the core, so their levels are left out of the gap. Our DFT code has no PAW file of Eu, Gd or Yb with 4f in the core, so VASP calculated these cells. The undoped ones are our DFT code's.", "check_against_measurements": "This method missed its check: for six elements, differences between mean shifts were 0.32 V off, where 0.25 was allowed and predicting no change gives 0.44. That supports a large change's direction, and not its size. The other quantities are unchecked. Measured with Gd alone, in other stacks: about −0.35 V from a cap of unknown dose, though +0.11 V without the gate's silicon overlayer (Caraveo-Frescas et al., Applied Physics Letters, 2012). Measured with Y alone, in other stacks: −0.14 V for 0.1 nm of its oxide, and −0.22 V for 0.7 nm (Zheng et al., IEEE Transactions on Electron Devices, 2022).", "limits": "There is no silicon channel, gate metal or fixed charge, and the layer was put at the interface by hand. The potentials have no explicit long-range electrostatics. PET-MAD's energies favour large dipoles more than r²SCAN's do, so it probably exaggerates differences between layers. The slab's free faces can set its gap. The melt's height is fixed by an assumed volume for each oxide, which the added thickness mostly repeats.", "note": "This is one small glass. Its step scatters from glass to glass by 0.6 to 1.2 V, depending on the layer, so only the mean of many is a prediction. A state's shares are of its weight inside VASP's PAW spheres, and another division would give other shares.", "zero_of_the_shifts": "The blank only adds HfO₂ to HfO₂, which should shift nothing, yet its vacuum step lies 0.26 ± 0.05 V from that of the stack with no layer, for an unknown cause. So the zero of these shifts is unsure by about that much, and those from the blank were mostly more negative than the measured ones.", "threshold_shift_of_all_cells_V": {"mean": -0.417, "standard_error": 0.066, "cells": 128, "mean_from_the_stack_with_no_layer": -0.152}, "r2SCAN": {"vacuum_step_hafnia_less_silica_eV": -1.258, "slab_gap_eV": 4.196, "highest_filled_state_shares": {"O": 0.97, "Si": 0.0, "Hf": 0.01, "Gd": 0.0, "Y": 0.02}, "lowest_empty_state_shares": {"O": 0.15, "Si": 0.0, "Hf": 0.83, "Gd": 0.01, "Y": 0.01}, "threshold_shift_V": 0.484, "largest_force_left_eV_per_angstrom": 0.103, "dopants": {"Gd": {"effective_coordination_number": 5.53, "oxygen_bond_angstrom": 2.299, "share_of_its_oxygens_on_Si": 0.18, "share_of_its_oxygens_on_Hf": 0.82}, "Y": {"effective_coordination_number": 5.33, "oxygen_bond_angstrom": 2.273, "share_of_its_oxygens_on_Si": 0.38, "share_of_its_oxygens_on_Hf": 0.72}}, "Si_O_Si_bridges": 42, "oxygens_on_one_Si": 12, "O_O_bonds": 0}, "structure_from_the_learned_potentials": {"cell_angstrom": [10.5, 10.5, 29.0], "elements": "O O O O O O Si O O O O Si O Si O O O O O O Si Si O O O Si O O Si Si O O Si O O O Si Si O O O Si O Si O Si O O O O O Si Si Si O O Si Si O Si O Si O Si O O O Si O O O Si O O O Hf O O O Hf Hf Hf O O O Hf Hf O O O O O O O O O O O Hf O O Hf O Hf O Hf O O Hf Hf O O Hf O O Hf Hf Hf O O O O O Hf Hf Hf O O O O O O Hf O O O Hf Hf O O Hf Hf O O O O O O Gd Y Gd Y Y Y O O O O O O O Y Y O", "tags": "10001101011011010100010001101011110100110100101110011000110110110010001012112222121121221212222111111221211221212112211222212111121221121112221211111111111111111111", "positions_angstrom": [[0.34, 5.938, 13.004], [0.661, 9.747, 8.033], [6.392, 0.08, 5.768], [7.056, 6.276, 7.658], [0.411, 3.955, 9.059], [6.625, 4.461, 9.632], [3.548, 4.322, 8.28], [1.417, 10.395, 16.846], [1.014, 5.761, 5.41], [1.886, 9.189, 10.394], [6.723, 8.032, 13.097], [2.032, 4.522, 5.709], [3.286, 7.09, 11.414], [6.145, 9.12, 9.744], [0.21, 8.219, 5.915], [8.976, 2.256, 9.412], [8.786, 9.761, 6.758], [3.448, 5.364, 9.492], [6.623, 9.384, 8.182], [3.448, 2.837, 8.927], [7.683, 5.137, 8.589], [3.377, 8.683, 10.984], [4.848, 4.446, 7.311], [6.923, 8.059, 5.833], [3.56, 4.6, 5.057], [10.399, 5.513, 9.121], [4.847, 4.809, 11.61], [0.083, 6.417, 7.822], [1.535, 10.35, 9.307], [8.781, 2.547, 7.783], [6.868, 7.777, 10.397], [2.332, 4.72, 11.972], [10.308, 0.105, 13.595], [7.763, 1.586, 16.622], [0.452, 0.403, 5.655], [3.543, 1.094, 15.716], [10.4, 6.648, 6.212], [6.131, 1.59, 6.336], [0.703, 6.07, 10.416], [8.983, 7.454, 11.952], [1.228, 3.154, 5.26], [0.761, 5.053, 11.658], [7.602, 1.926, 6.895], [0.953, 1.858, 6.221], [1.334, 0.584, 13.562], [5.069, 4.354, 5.704], [8.857, 5.698, 9.562], [4.546, 8.774, 9.851], [6.699, 2.936, 11.899], [2.431, 1.623, 6.831], [10.278, 2.245, 7.275], [2.263, 1.292, 16.656], [10.475, 2.671, 10.0], [3.51, 1.493, 8.023], [5.62, 2.829, 5.384], [5.017, 1.381, 7.489], [7.368, 7.227, 11.836], [6.395, 4.371, 11.285], [8.871, 6.285, 5.725], [3.525, 5.534, 11.104], [9.168, 0.63, 12.621], [7.275, 6.494, 6.066], [7.211, 5.614, 11.975], [9.895, 7.356, 13.253], [2.263, 4.556, 7.321], [8.531, 4.134, 7.651], [6.525, 10.393, 10.618], [10.399, 9.663, 6.588], [6.222, 5.468, 5.312], [3.064, 0.186, 8.832], [0.054, 3.554, 11.458], [7.186, 9.444, 6.647], [3.57, 5.239, 15.299], [4.035, 10.282, 23.93], [10.399, 8.896, 13.542], [0.72, 0.191, 18.79], [9.272, 2.635, 21.929], [7.532, 7.842, 23.885], [7.537, 10.284, 23.933], [5.783, 3.883, 23.513], [5.706, 5.566, 19.724], [7.534, 1.224, 22.408], [5.212, 6.0, 17.897], [9.792, 0.385, 15.177], [4.033, 2.589, 23.88], [9.627, 2.244, 16.192], [4.038, 6.469, 22.407], [9.285, 0.105, 22.119], [2.421, 1.599, 18.271], [4.032, 5.032, 23.938], [6.008, 0.038, 14.332], [2.278, 2.629, 21.928], [0.538, 5.028, 23.943], [9.28, 7.883, 21.927], [5.787, 0.106, 22.116], [7.429, 6.477, 20.287], [1.288, 2.477, 16.086], [1.67, 8.173, 15.261], [2.431, 2.859, 19.885], [7.209, 9.165, 19.381], [0.96, 3.995, 19.331], [5.787, 9.134, 23.505], [5.78, 2.632, 21.925], [5.441, 9.956, 19.888], [7.533, 5.033, 23.942], [7.872, 0.022, 17.959], [9.773, 3.695, 14.839], [0.528, 2.586, 23.883], [9.282, 3.883, 23.517], [5.638, 2.469, 19.237], [5.786, 5.353, 22.123], [4.254, 1.21, 20.294], [7.534, 6.472, 22.413], [9.639, 9.454, 18.142], [1.118, 5.56, 16.164], [2.288, 9.131, 23.506], [0.538, 6.466, 22.41], [6.312, 8.485, 14.995], [7.415, 1.372, 20.027], [2.294, 7.878, 21.921], [7.527, 2.59, 23.886], [4.042, 7.839, 23.878], [9.286, 5.356, 22.13], [2.413, 7.745, 19.84], [4.034, 1.22, 22.405], [5.34, 4.935, 16.226], [9.478, 4.041, 17.521], [3.877, 9.008, 19.355], [0.7, 1.518, 20.319], [0.543, 7.837, 23.877], [5.771, 0.558, 18.153], [2.286, 5.351, 22.12], [9.285, 9.135, 23.51], [3.993, 6.497, 20.373], [0.975, 9.148, 19.906], [0.536, 10.278, 23.936], [0.466, 5.55, 18.102], [2.872, 6.982, 16.15], [4.353, 8.276, 15.508], [2.283, 0.103, 22.117], [0.534, 1.218, 22.41], [2.284, 3.882, 23.513], [5.071, 3.156, 17.378], [5.787, 7.881, 21.921], [2.16, 6.904, 18.016], [3.69, 9.475, 12.332], [0.512, 6.545, 20.082], [9.252, 7.035, 14.7], [8.479, 5.302, 15.802], [7.052, 0.855, 12.367], [5.779, 1.688, 15.852], [10.053, 8.705, 16.056], [1.416, 4.185, 14.641], [2.99, 9.833, 14.261], [7.643, 9.225, 16.362], [9.645, 1.415, 18.189], [6.569, 6.486, 15.615], [6.975, 3.947, 19.418], [0.869, 1.285, 9.9], [9.478, 6.792, 17.614], [4.202, 3.849, 19.831], [9.084, 2.995, 19.639], [9.102, 7.841, 19.65], [6.706, 3.784, 15.39]]}, "structure_after_r2SCAN": {"cell_angstrom": [10.5, 10.5, 29.0], "elements": "O O O O O O Si O O O O Si O Si O O O O O O Si Si O O O Si O O Si Si O O Si O O O Si Si O O O Si O Si O Si O O O O O Si Si Si O O Si Si O Si O Si O Si O O O Si O O O Si O O O Hf O O O Hf Hf Hf O O O Hf Hf O O O O O O O O O O O Hf O O Hf O Hf O Hf O O Hf Hf O O Hf O O Hf Hf Hf O O O O O Hf Hf Hf O O O O O O Hf O O O Hf Hf O O Hf Hf O O O O O O Gd Y Gd Y Y Y O O O O O O O Y Y O", "tags": "10001101011011010100010001101011110100110100101110011000110110110010001012112222121121221212222111111221211221212112211222212111121221121112221211111111111111111111", "positions_angstrom": [[0.449, 6.035, 12.881], [0.661, 9.747, 8.033], [6.392, 0.08, 5.768], [7.056, 6.276, 7.658], [0.404, 3.915, 9.024], [6.629, 4.466, 9.632], [3.548, 4.322, 8.28], [1.699, 10.505, 16.598], [1.014, 5.761, 5.41], [1.903, 9.142, 10.352], [6.903, 8.065, 12.976], [2.032, 4.522, 5.709], [3.29, 7.085, 11.412], [6.142, 9.061, 9.708], [0.21, 8.219, 5.915], [8.971, 2.243, 9.416], [8.786, 9.761, 6.758], [3.495, 5.355, 9.499], [6.623, 9.384, 8.182], [3.448, 2.837, 8.927], [7.683, 5.137, 8.589], [3.408, 8.652, 10.898], [4.848, 4.446, 7.311], [6.923, 8.059, 5.833], [3.56, 4.6, 5.057], [10.412, 5.477, 9.091], [4.932, 4.878, 11.638], [0.083, 6.417, 7.822], [1.539, 10.332, 9.3], [8.781, 2.547, 7.783], [6.902, 7.72, 10.306], [2.396, 4.701, 11.967], [10.568, 0.22, 13.324], [8.057, 1.708, 16.373], [0.452, 0.403, 5.655], [3.814, 1.225, 15.471], [10.4, 6.648, 6.212], [6.131, 1.59, 6.336], [0.793, 6.029, 10.333], [9.12, 7.525, 11.752], [1.228, 3.154, 5.26], [0.821, 5.05, 11.6], [7.602, 1.926, 6.895], [0.953, 1.858, 6.221], [1.591, 0.711, 13.32], [5.069, 4.354, 5.704], [8.878, 5.667, 9.56], [4.553, 8.67, 9.74], [6.761, 2.969, 11.905], [2.431, 1.623, 6.831], [10.278, 2.245, 7.275], [2.546, 1.404, 16.424], [10.485, 2.644, 9.994], [3.51, 1.493, 8.023], [5.62, 2.829, 5.384], [5.017, 1.381, 7.489], [7.509, 7.238, 11.725], [6.468, 4.407, 11.288], [8.871, 6.285, 5.725], [3.586, 5.54, 11.103], [9.437, 0.747, 12.33], [7.275, 6.494, 6.066], [7.351, 5.629, 11.932], [10.08, 7.501, 13.03], [2.263, 4.556, 7.321], [8.531, 4.134, 7.651], [6.516, 10.324, 10.594], [10.399, 9.663, 6.588], [6.222, 5.468, 5.312], [3.064, 0.186, 8.832], [0.108, 3.561, 11.425], [7.186, 9.444, 6.647], [3.844, 5.321, 15.066], [4.321, 10.416, 23.636], [10.664, 9.016, 13.227], [0.998, 0.325, 18.532], [9.558, 2.769, 21.635], [7.818, 7.976, 23.591], [7.824, 10.418, 23.639], [6.069, 4.017, 23.219], [5.978, 5.681, 19.472], [7.82, 1.358, 22.114], [5.454, 6.108, 17.665], [10.048, 0.5, 14.907], [4.319, 2.723, 23.586], [9.911, 2.352, 15.943], [4.324, 6.603, 22.113], [9.571, 0.239, 21.825], [2.712, 1.713, 18.027], [4.318, 5.166, 23.644], [6.276, 0.086, 14.12], [2.564, 2.763, 21.634], [0.824, 5.163, 23.649], [9.566, 8.017, 21.633], [6.073, 0.24, 21.822], [7.702, 6.606, 20.009], [1.55, 2.57, 15.862], [1.897, 8.269, 15.031], [2.731, 2.983, 19.614], [7.496, 9.32, 19.159], [1.301, 4.136, 19.042], [6.073, 9.268, 23.211], [6.066, 2.766, 21.631], [5.724, 10.086, 19.626], [7.819, 5.168, 23.648], [8.152, 0.168, 17.73], [10.074, 3.777, 14.595], [0.814, 2.721, 23.589], [9.568, 4.018, 23.223], [5.932, 2.6, 18.99], [6.072, 5.487, 21.829], [4.539, 1.337, 20.025], [7.821, 6.606, 22.119], [9.912, 9.602, 17.914], [1.393, 5.658, 15.924], [2.574, 9.265, 23.212], [0.824, 6.6, 22.116], [6.546, 8.581, 14.844], [7.705, 1.513, 19.775], [2.58, 8.012, 21.627], [7.813, 2.725, 23.592], [4.328, 7.974, 23.584], [9.572, 5.491, 21.836], [2.707, 7.876, 19.559], [4.32, 1.354, 22.111], [5.611, 5.055, 15.999], [9.777, 4.165, 17.276], [4.173, 9.129, 19.09], [0.982, 1.656, 20.043], [0.829, 7.971, 23.583], [6.067, 0.697, 17.917], [2.572, 5.485, 21.826], [9.572, 9.27, 23.216], [4.271, 6.626, 20.096], [1.292, 9.281, 19.62], [0.822, 10.412, 23.642], [0.757, 5.686, 17.852], [3.109, 7.07, 15.888], [4.585, 8.369, 15.308], [2.569, 0.237, 21.823], [0.82, 1.353, 22.116], [2.57, 4.017, 23.219], [5.359, 3.286, 17.147], [6.073, 8.015, 21.627], [2.441, 7.024, 17.755], [3.825, 9.495, 12.176], [0.798, 6.671, 19.814], [9.42, 7.27, 14.487], [8.776, 5.427, 15.555], [7.275, 0.886, 12.181], [6.07, 1.832, 15.566], [10.302, 8.847, 15.837], [1.746, 4.25, 14.424], [3.208, 9.938, 14.092], [7.89, 9.361, 16.177], [9.934, 1.541, 17.928], [6.832, 6.607, 15.456], [7.259, 4.078, 19.144], [0.873, 1.262, 9.886], [9.777, 6.924, 17.353], [4.496, 3.964, 19.581], [9.379, 3.134, 19.362], [9.369, 7.962, 19.368], [6.988, 3.927, 15.151]]}, "run_times": ["melt and quench of 2 cells with the learned potential PET-MAD, 64 runs (164 atoms): 2,762 to 4,802 s each on 4 vCPUs (AMD EPYC, Intel Xeon).", "r²SCAN relaxation in VASP, 128 runs (164 atoms): 996 to 7,577 s each on 16 vCPUs (AMD EPYC, Intel Xeon).", "HSE06 single point in VASP, 4 runs (164 atoms): 1,537 to 2,194 s each on 16 vCPUs (AMD EPYC, Intel Xeon)."]}